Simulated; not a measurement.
{"formula": "Zr2TiNi2Pd2As4", "space_group": "Pm", "property": "band gap", "method": {"name": "HSE06, without phonons or spin–orbit coupling", "program": "dft", "known_error": "In our tests HSE06 closed several narrow gaps, of up to 0.3 eV, and an optical one of 0.75 eV. A zero can also be false where the real crystal has a lower symmetry."}, "structure": {"cell": {"a": 6.47, "b": 3.849, "c": 7.345, "beta": 90.63}, "sites": [["Zr", "1a", 0, 0, 0], ["Zr", "1b", 0.4507, 0.5, 0.5197], ["Ti", "1a", 0.5095, 0, 0.146], ["Ni", "1a", 0.1183, 0, 0.376], ["Ni", "1a", 0.5961, 0, 0.7744], ["Pd", "1b", 0.3327, 0.5, 0.8915], ["Pd", "1b", 0.8246, 0.5, 0.2661], ["As", "1a", 0.2007, 0, 0.6867], ["As", "1a", 0.7401, 0, 0.4676], ["As", "1b", 0.2245, 0.5, 0.2125], ["As", "1b", 0.7207, 0.5, 0.9261]], "relaxed_in": "r²SCAN", "starting_structure": "a calculated one from the Open Quantum Materials Database"}, "values": {"band_gap_eV": 0.0}, "ground_state": {"method": "r²SCAN", "program": "dft", "energy_above_hull_meV_per_atom": 50, "band_gap_eV": 0.0, "magnetic_order": "none"}, "notes_on_the_results": {"notes": ["The valence and conduction bands overlap, by at least 0.34 eV."]}, "run_times": {"this_property": ["HSE06 single point with band energies (11 atoms, 105 k-points, bands at 15 k-points): 91 s on 16 vCPUs (Intel Xeon)."]}}